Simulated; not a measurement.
{"material": "amorphous La₁O₀.₉₁N₀.₃₉ on 4H-SiC", "family": "amorphous insulators on GaN and silicon carbide", "design": {"channel": "4H-SiC", "host": "La", "guest": null, "share": 0.3, "nitrogen": 0.3}, "what": "one periodic stack of partly crystallised La₁O₀.₉₁N₀.₃₉ and 4H-SiC(0001), with two interfaces", "formula": "La38C120H24N18O42Si120", "method": "Quenched from the melt with the learned potential PET-MAD, and partly relaxed in r²SCAN with the channel's inner planes held. The barriers use this stack's line-up, HSE06 edges for the channel, and dielectric-dependent PBE0 edges for the vibrating glass. The channel is two mirrored halves, whose backs are capped with hydrogen and face each other across a gap.", "check_against_measurements": {"summary": "Barriers for holes were compared with 18 photoemission values from three groups, mostly of simple oxides on GaN. A change of insulator within one group's values was 0.63 eV off, against 1.03 eV for predicting no change, but among the metal oxides alone it was hardly better than predicting no change. Barriers for electrons failed the same check (1.6 eV off, no better than no change), and oxynitrides, the interface's own dipole and the other properties are unchecked.", "properties": {"barrier for holes": {"bar": "missed, with an error in a change of 0.63 eV, where 0.5 was allowed and predicting no change gives 1.03", "least_change_taken_as_resolved": "0.65 eV"}}, "failed": {"barrier for electrons": "an error in a change of 1.63 eV, against a bar of 0.50 and 1.60 for predicting no change"}}, "known_limit": "Against 12 measured cases on GaN and SiC, ten of this method's conduction edges were within about 0.8 eV, as often high as low. MgO's was about 3 eV too low, and that of an oxide of Al and Ti 1.5 eV too high. So a change in the barrier for electrons between insulators was no better than predicting none.", "caveats": ["By our own rule, a cell is partly crystallised if its cations' strongest Bragg peak is over half a perfect crystal's. Glassy ones have 0.15 to 0.4 of it, and some lie between.", "The hybrid's gaps of these glasses can miss those of real films by about 2 eV either way. Silica's is 9.9 eV against a measured 8.9 (Afanas'ev and Stesmans, 2000), and MgO's barriers on GaN are 2.3 eV for holes and 0.1 for electrons, against a measured 1.2 and 2.8 (Supardan and colleagues, 2019)."], "quench_ps": 13.8, "partly_crystallised": true, "strongest_bragg_peak_of_the_cations": 0.502, "barriers_ev": {"electrons": 0.311, "holes": -0.648}, "r2scan_gap_at_one_k_point_ev": 0.835, "largest_force_left_ev_angstrom": 0.172, "structure_from_learned_potential": {"lattice_angstrom": [[9.228, 5.328, 0.0], [-9.228, 5.328, 0.0], [0.0, 0.0, 48.886]], "sites_fractional": [["Si", 0.0125, 0.505, 0.5626], ["Si", 0.1645, 0.8436, 0.5645], ["Si", 0.0075, 0.015, 0.5626], ["Si", 0.1916, 0.3342, 0.5584], ["Si", 0.3383, 0.6691, 0.5606], ["Si", 0.3352, 0.1911, 0.5577], ["Si", 0.4816, 0.4815, 0.5585], ["Si", 0.671, 0.8388, 0.5651], ["Si", 0.4979, 0.0058, 0.563], ["Si", 0.6669, 0.332, 0.5582], ["Si", 0.8295, 0.6635, 0.563], ["Si", 0.8329, 0.1686, 0.5612], ["C", 0.1716, 0.6754, 0.5493], ["C", 0.3331, 0.011, 0.5502], ["C", 0.1651, 0.1652, 0.5439], ["C", 0.3351, 0.5078, 0.5447], ["C", 0.5032, 0.8397, 0.5497], ["C", 0.5081, 0.3368, 0.5443], ["C", 0.6595, 0.6615, 0.5509], ["C", 0.8345, 0.0025, 0.549], ["C", 0.6659, 0.1649, 0.5473], ["C", 0.8407, 0.502, 0.549], ["C", 0.9954, 0.8358, 0.5499], ["C", 0.0104, 0.3353, 0.5502], ["Si", 0.1671, 0.6686, 0.5101], ["Si", 0.3328, 0.0017, 0.5101], ["Si", 0.1654, 0.1655, 0.5072], ["Si", 0.3335, 0.5016, 0.5075], ["Si", 0.5013, 0.8351, 0.5103], ["Si", 0.5014, 0.3337, 0.5071], ["Si", 0.6652, 0.6661, 0.5103], ["Si", 0.8331, 0.9999, 0.5101], ["Si", 0.666, 0.1657, 0.509], ["Si", 0.8347, 0.5004, 0.5097], ["Si", 0.999, 0.8337, 0.5105], ["Si", 0.0025, 0.3336, 0.5099], ["C", 0.1667, 0.5, 0.4963], ["C", 0.3333, 0.8333, 0.4963], ["C", 0.1667, 1.0, 0.4963], ["C", 0.3333, 0.3333, 0.4963], ["C", 0.5, 0.6667, 0.4963], ["C", 0.5, 0.1667, 0.4963], ["C", 0.6667, 0.5, 0.4963], ["C", 0.8333, 0.8333, 0.4963], ["C", 0.6667, 1.0, 0.4963], ["C", 0.8333, 0.3333, 0.4963], ["C", 0.0, 0.6667, 0.4963], ["C", 0.0, 0.1667, 0.4963], ["Si", 0.1667, 0.5, 0.4576], ["Si", 0.3333, 0.8333, 0.4576], ["Si", 0.1667, 1.0, 0.4576], ["Si", 0.3333, 0.3333, 0.4576], ["Si", 0.5, 0.6667, 0.4576], ["Si", 0.5, 0.1667, 0.4576], ["Si", 0.6667, 0.5, 0.4576], ["Si", 0.8333, 0.8333, 0.4576], ["Si", 0.6667, 1.0, 0.4576], ["Si", 0.8333, 0.3333, 0.4576], ["Si", 0.0, 0.6667, 0.4576], ["Si", 0.0, 0.1667, 0.4576], ["C", 0.1667, 0.6667, 0.4447], ["C", 0.3333, 0.0, 0.4447], ["C", 0.1667, 0.1667, 0.4447], ["C", 0.3333, 0.5, 0.4447], ["C", 0.5, 0.8333, 0.4447], ["C", 0.5, 0.3333, 0.4447], ["C", 0.6667, 0.6667, 0.4447], ["C", 0.8333, 0.0, 0.4447], ["C", 0.6667, 0.1667, 0.4447], ["C", 0.8333, 0.5, 0.4447], ["C", 0.0, 0.8333, 0.4447], ["C", 0.0, 0.3333, 0.4447], ["Si", 0.1667, 0.6667, 0.406], ["Si", 0.3333, 0.0, 0.406], ["Si", 0.1667, 0.1667, 0.406], ["Si", 0.3333, 0.5, 0.406], ["Si", 0.5, 0.8333, 0.406], ["Si", 0.5, 0.3333, 0.406], ["Si", 0.6667, 0.6667, 0.406], ["Si", 0.8333, 0.0, 0.406], ["Si", 0.6667, 0.1667, 0.406], ["Si", 0.8333, 0.5, 0.406], ["Si", 0.0, 0.8333, 0.406], ["Si", 0.0, 0.3333, 0.406], ["C", 1.0, 0.5, 0.3933], ["C", 0.1667, 0.8333, 0.3933], ["C", 0.0, 0.0, 0.3933], ["C", 0.1667, 0.3333, 0.3933], ["C", 0.3333, 0.6667, 0.3933], ["C", 0.3333, 0.1667, 0.3933], ["C", 0.5, 0.5, 0.3933], ["C", 0.6667, 0.8333, 0.3933], ["C", 0.5, 1.0, 0.3933], ["C", 0.6667, 0.3333, 0.3933], ["C", 0.8333, 0.6667, 0.3933], ["C", 0.8333, 0.1667, 0.3933], ["Si", 1.0, 0.5, 0.3546], ["Si", 0.1667, 0.8333, 0.3546], ["Si", 0.0, 0.0, 0.3546], ["Si", 0.1667, 0.3333, 0.3546], ["Si", 0.3333, 0.6667, 0.3546], ["Si", 0.3333, 0.1667, 0.3546], ["Si", 0.5, 0.5, 0.3546], ["Si", 0.6667, 0.8333, 0.3546], ["Si", 0.5, 1.0, 0.3546], ["Si", 0.6667, 0.3333, 0.3546], ["Si", 0.8333, 0.6667, 0.3546], ["Si", 0.8333, 0.1667, 0.3546], ["C", 0.1667, 0.6667, 0.3417], ["C", 0.3333, 0.0, 0.3417], ["C", 0.1667, 0.1667, 0.3417], ["C", 0.3333, 0.5, 0.3417], ["C", 0.5, 0.8333, 0.3417], ["C", 0.5, 0.3333, 0.3417], ["C", 0.6667, 0.6667, 0.3417], ["C", 0.8333, 0.0, 0.3417], ["C", 0.6667, 0.1667, 0.3417], ["C", 0.8333, 0.5, 0.3417], ["C", 0.0, 0.8333, 0.3417], ["C", 0.0, 0.3333, 0.3417], ["H", 0.1667, 0.6667, 0.3198], ["H", 0.3333, 0.0, 0.3198], ["H", 0.1667, 0.1667, 0.3198], ["H", 0.3333, 0.5, 0.3198], ["H", 0.5, 0.8333, 0.3198], ["H", 0.5, 0.3333, 0.3198], ["H", 0.6667, 0.6667, 0.3198], ["H", 0.8333, 0.0, 0.3198], ["H", 0.6667, 0.1667, 0.3198], ["H", 0.8333, 0.5, 0.3198], ["H", 0.0, 0.8333, 0.3198], ["H", 0.0, 0.3333, 0.3198], ["Si", 0.9955, 0.5009, 0.9982], ["Si", 0.1651, 0.833, 0.9991], ["Si", 0.99, 0.9892, 0.0004], ["Si", 0.1656, 0.3446, 0.9981], ["Si", 0.3323, 0.6663, 0.0048], ["Si", 0.3319, 0.1663, 0.9986], ["Si", 0.4989, 0.498, 0.9985], ["Si", 0.661, 0.8288, 0.9993], ["Si", 0.4988, 0.9994, 0.9986], ["Si", 0.6652, 0.3325, 0.998], ["Si", 0.8307, 0.6637, 0.0046], ["Si", 0.833, 0.1655, 0.9985], ["C", 0.1634, 0.6655, 0.0125], ["C", 0.3318, 0.9994, 0.0121], ["C", 0.1615, 0.1663, 0.0106], ["C", 0.3356, 0.5005, 0.0135], ["C", 0.4991, 0.8346, 0.0134], ["C", 0.4986, 0.3323, 0.0121], ["C", 0.6631, 0.6647, 0.0131], ["C", 0.8279, 0.9967, 0.0126], ["C", 0.6659, 0.1661, 0.0117], ["C", 0.8301, 0.4963, 0.0134], ["C", 1.0, 0.8305, 0.0141], ["C", 0.9963, 0.3349, 0.0122], ["Si", 0.1659, 0.6663, 0.0516], ["Si", 0.3333, 0.0003, 0.0509], ["Si", 0.1657, 0.167, 0.0504], ["Si", 0.3337, 0.4995, 0.0519], ["Si", 0.5002, 0.8341, 0.0519], ["Si", 0.4998, 0.333, 0.0508], ["Si", 0.666, 0.6661, 0.0518], ["Si", 0.8323, 0.9999, 0.0512], ["Si", 0.6666, 0.1669, 0.0507], ["Si", 0.8326, 0.4987, 0.0517], ["Si", 0.0003, 0.8331, 0.0522], ["Si", 0.999, 0.3334, 0.0508], ["C", 0.1667, 0.5, 0.0643], ["C", 0.3333, 0.8333, 0.0643], ["C", 0.1667, 1.0, 0.0643], ["C", 0.3333, 0.3333, 0.0643], ["C", 0.5, 0.6667, 0.0643], ["C", 0.5, 0.1667, 0.0643], ["C", 0.6667, 0.5, 0.0643], ["C", 0.8333, 0.8333, 0.0643], ["C", 0.6667, 1.0, 0.0643], ["C", 0.8333, 0.3333, 0.0643], ["C", 0.0, 0.6667, 0.0643], ["C", 0.0, 0.1667, 0.0643], ["Si", 0.1667, 0.5, 0.103], ["Si", 0.3333, 0.8333, 0.103], ["Si", 0.1667, 1.0, 0.103], ["Si", 0.3333, 0.3333, 0.103], ["Si", 0.5, 0.6667, 0.103], ["Si", 0.5, 0.1667, 0.103], ["Si", 0.6667, 0.5, 0.103], ["Si", 0.8333, 0.8333, 0.103], ["Si", 0.6667, 1.0, 0.103], ["Si", 0.8333, 0.3333, 0.103], ["Si", 0.0, 0.6667, 0.103], ["Si", 0.0, 0.1667, 0.103], ["C", 0.1667, 0.6667, 0.1159], ["C", 0.3333, 0.0, 0.1159], ["C", 0.1667, 0.1667, 0.1159], ["C", 0.3333, 0.5, 0.1159], ["C", 0.5, 0.8333, 0.1159], ["C", 0.5, 0.3333, 0.1159], ["C", 0.6667, 0.6667, 0.1159], ["C", 0.8333, 0.0, 0.1159], ["C", 0.6667, 0.1667, 0.1159], ["C", 0.8333, 0.5, 0.1159], ["C", 0.0, 0.8333, 0.1159], ["C", 0.0, 0.3333, 0.1159], ["Si", 0.1667, 0.6667, 0.1545], ["Si", 0.3333, 0.0, 0.1545], ["Si", 0.1667, 0.1667, 0.1545], ["Si", 0.3333, 0.5, 0.1545], ["Si", 0.5, 0.8333, 0.1545], ["Si", 0.5, 0.3333, 0.1545], ["Si", 0.6667, 0.6667, 0.1545], ["Si", 0.8333, 0.0, 0.1545], ["Si", 0.6667, 0.1667, 0.1545], ["Si", 0.8333, 0.5, 0.1545], ["Si", 0.0, 0.8333, 0.1545], ["Si", 0.0, 0.3333, 0.1545], ["C", 1.0, 0.5, 0.1673], ["C", 0.1667, 0.8333, 0.1673], ["C", 0.0, 0.0, 0.1673], ["C", 0.1667, 0.3333, 0.1673], ["C", 0.3333, 0.6667, 0.1673], ["C", 0.3333, 0.1667, 0.1673], ["C", 0.5, 0.5, 0.1673], ["C", 0.6667, 0.8333, 0.1673], ["C", 0.5, 1.0, 0.1673], ["C", 0.6667, 0.3333, 0.1673], ["C", 0.8333, 0.6667, 0.1673], ["C", 0.8333, 0.1667, 0.1673], ["Si", 1.0, 0.5, 0.206], ["Si", 0.1667, 0.8333, 0.206], ["Si", 0.0, 0.0, 0.206], ["Si", 0.1667, 0.3333, 0.206], ["Si", 0.3333, 0.6667, 0.206], ["Si", 0.3333, 0.1667, 0.206], ["Si", 0.5, 0.5, 0.206], ["Si", 0.6667, 0.8333, 0.206], ["Si", 0.5, 1.0, 0.206], ["Si", 0.6667, 0.3333, 0.206], ["Si", 0.8333, 0.6667, 0.206], ["Si", 0.8333, 0.1667, 0.206], ["C", 0.1667, 0.6667, 0.2189], ["C", 0.3333, 0.0, 0.2189], ["C", 0.1667, 0.1667, 0.2189], ["C", 0.3333, 0.5, 0.2189], ["C", 0.5, 0.8333, 0.2189], ["C", 0.5, 0.3333, 0.2189], ["C", 0.6667, 0.6667, 0.2189], ["C", 0.8333, 0.0, 0.2189], ["C", 0.6667, 0.1667, 0.2189], ["C", 0.8333, 0.5, 0.2189], ["C", 0.0, 0.8333, 0.2189], ["C", 0.0, 0.3333, 0.2189], ["H", 0.1667, 0.6667, 0.2408], ["H", 0.3333, 0.0, 0.2408], ["H", 0.1667, 0.1667, 0.2408], ["H", 0.3333, 0.5, 0.2408], ["H", 0.5, 0.8333, 0.2408], ["H", 0.5, 0.3333, 0.2408], ["H", 0.6667, 0.6667, 0.2408], ["H", 0.8333, 0.0, 0.2408], ["H", 0.6667, 0.1667, 0.2408], ["H", 0.8333, 0.5, 0.2408], ["H", 0.0, 0.8333, 0.2408], ["H", 0.0, 0.3333, 0.2408], ["N", 0.528, 0.5267, 0.8355], ["N", 0.3234, 0.866, 0.8426], ["La", 0.7343, 0.4123, 0.7475], ["O", 0.8389, 0.1612, 0.965], ["La", 0.5465, 0.0113, 0.8685], ["O", 0.9161, 0.0487, 0.654], ["La", 0.675, 0.9668, 0.9316], ["N", 0.6176, 0.5253, 0.7659], ["N", 0.4126, 0.8261, 0.9095], ["O", 0.4116, 0.2709, 0.7073], ["O", 0.8686, 0.8251, 0.7929], ["O", 0.245, 0.1925, 0.7761], ["La", 0.3131, 0.6102, 0.6843], ["N", 0.1643, 0.8584, 0.5991], ["N", 0.1723, 0.3774, 0.9643], ["La", 0.6942, 0.7651, 0.7564], ["N", 0.2268, 0.3791, 0.6571], ["La", 0.3224, 0.7201, 0.755], ["O", 0.8167, 0.6428, 0.5966], ["La", 0.3714, 0.3955, 0.7458], ["N", 0.4729, 0.769, 0.651], ["O", 0.8561, 0.1041, 0.782], ["La", 0.8958, 0.7212, 0.9404], ["O", 0.3421, 0.641, 0.5935], ["O", 0.7981, 0.3898, 0.792], ["O", 0.1495, 0.7019, 0.7852], ["O", 0.4631, 0.6386, 0.7252], ["O", 0.8183, 0.1818, 0.5941], ["N", 0.339, 0.337, 0.5831], ["La", 0.0616, 0.7643, 0.6934], ["O", 0.9842, 0.5159, 0.9656], ["O", 0.1254, 0.4966, 0.9083], ["O", 0.6136, 0.8411, 0.8557], ["La", 0.0267, 0.9746, 0.8846], ["La", 0.1899, 0.3484, 0.881], ["La", 0.738, 0.8871, 0.6848], ["O", 0.1201, 0.2787, 0.7225], ["O", 0.5349, 0.8424, 0.7812], ["O", 0.4179, 0.491, 0.9069], ["La", 0.6604, 0.0169, 0.6289], ["La", 0.6444, 0.6609, 0.8799], ["O", 0.9779, 0.1749, 0.9071], ["La", 0.9049, 0.3221, 0.6866], ["La", 0.2978, 0.3303, 0.8166], ["O", 0.2728, 0.4983, 0.7839], ["La", 0.167, 0.1742, 0.6828], ["O", 0.5816, 0.1627, 0.7456], ["O", 0.9962, 0.6301, 0.8345], ["N", 0.8851, 0.8936, 0.721], ["O", 0.8671, 0.8013, 0.8525], ["La", 0.1327, 0.8533, 0.8157], ["O", 0.4982, 0.5018, 0.9654], ["La", 0.1121, 0.1646, 0.9443], ["O", 0.3344, 0.1658, 0.9653], ["La", 0.7485, 0.5834, 0.8144], ["O", 0.2645, 0.1487, 0.9089], ["La", 0.0547, 0.2767, 0.6199], ["La", 0.9444, 0.8695, 0.6248], ["O", 0.7338, 0.5346, 0.9126], ["N", 0.0466, 0.0709, 0.596], ["La", 0.2222, 0.7154, 0.6245], ["O", 0.1531, 0.8268, 0.9662], ["La", 0.3216, 0.9644, 0.9321], ["O", 0.9679, 0.9544, 0.9678], ["O", 0.6536, 0.1631, 0.9111], ["La", 0.7738, 0.4096, 0.6161], ["N", 0.2803, 0.8179, 0.7141], ["O", 0.7171, 0.1186, 0.833], ["O", 0.7244, 0.6908, 0.6565], ["O", 0.6742, 0.3435, 0.9651], ["N", 0.5551, 0.3052, 0.641], ["La", 0.8522, 0.9911, 0.8275], ["N", 0.1016, 0.1406, 0.8439], ["La", 0.1695, 0.6832, 0.8767], ["La", 0.6069, 0.4506, 0.6788], ["O", 0.0867, 0.813, 0.9077], ["O", 0.0219, 0.5021, 0.5964], ["O", 0.8097, 0.8446, 0.9119], ["O", 0.8615, 0.2914, 0.6428], ["La", 0.4249, 0.6964, 0.8247], ["N", 0.6817, 0.845, 0.5999], ["O", 0.6842, 0.0824, 0.6881], ["N", 0.8155, 0.4691, 0.7004], ["La", 0.04, 0.4739, 0.8084], ["N", 0.1802, 0.9702, 0.6588], ["N", 0.2062, 0.5062, 0.8453], ["O", 0.1039, 0.609, 0.6669], ["La", 0.0168, 0.0865, 0.7543], ["La", 0.3288, 0.1113, 0.6206], ["La", 0.5175, 0.3535, 0.9308], ["O", 0.641, 0.8109, 0.9667], ["La", 0.5268, 0.6253, 0.6221], ["O", 0.4922, 0.016, 0.5968], ["La", 0.8877, 0.3441, 0.9306], ["La", 0.4665, 0.0638, 0.7049], ["O", 0.4983, 0.9877, 0.9657], ["La", 0.3367, 0.5963, 0.9388], ["La", 0.6488, 0.1086, 0.7892]]}, "structure_after_r2scan": {"lattice_angstrom": [[9.228, 5.328, 0.0], [-9.228, 5.328, 0.0], [0.0, 0.0, 48.886]], "sites_fractional": [["Si", 0.0132, 0.5034, 0.5632], ["Si", 0.1639, 0.8411, 0.5642], ["Si", 0.008, 0.0162, 0.562], ["Si", 0.1909, 0.3344, 0.5577], ["Si", 0.3381, 0.6682, 0.5609], ["Si", 0.3328, 0.1874, 0.5577], ["Si", 0.4814, 0.4833, 0.5581], ["Si", 0.6732, 0.8395, 0.565], ["Si", 0.4968, 0.0014, 0.5631], ["Si", 0.6729, 0.3343, 0.5531], ["Si", 0.8289, 0.6627, 0.5628], ["Si", 0.8378, 0.1689, 0.5618], ["C", 0.1712, 0.6736, 0.5494], ["C", 0.3336, 0.009, 0.55], ["C", 0.166, 0.1653, 0.5435], ["C", 0.3353, 0.5082, 0.5445], ["C", 0.5038, 0.8385, 0.5496], ["C", 0.5094, 0.3358, 0.5452], ["C", 0.6605, 0.6619, 0.5505], ["C", 0.8352, 0.0031, 0.5486], ["C", 0.6677, 0.1649, 0.5483], ["C", 0.8418, 0.5018, 0.549], ["C", 0.9951, 0.8351, 0.5498], ["C", 0.0105, 0.3351, 0.5499], ["Si", 0.1675, 0.6681, 0.5103], ["Si", 0.3324, 0.0012, 0.5101], ["Si", 0.1653, 0.1651, 0.507], ["Si", 0.3335, 0.5023, 0.5075], ["Si", 0.5008, 0.8344, 0.5104], ["Si", 0.5011, 0.3334, 0.507], ["Si", 0.6647, 0.6664, 0.5104], ["Si", 0.8335, 1.0, 0.5101], ["Si", 0.6662, 0.1648, 0.5088], ["Si", 0.8359, 0.5013, 0.509], ["Si", 0.9986, 0.8339, 0.5106], ["Si", 0.0035, 0.3336, 0.51], ["C", 0.1667, 0.5, 0.4963], ["C", 0.3333, 0.8333, 0.4963], ["C", 0.1667, 1.0, 0.4963], ["C", 0.3333, 0.3333, 0.4963], ["C", 0.5, 0.6667, 0.4963], ["C", 0.5, 0.1667, 0.4963], ["C", 0.6667, 0.5, 0.4963], ["C", 0.8333, 0.8333, 0.4963], ["C", 0.6667, 1.0, 0.4963], ["C", 0.8333, 0.3333, 0.4963], ["C", 0.0, 0.6667, 0.4963], ["C", 0.0, 0.1667, 0.4963], ["Si", 0.1667, 0.5, 0.4576], ["Si", 0.3333, 0.8333, 0.4576], ["Si", 0.1667, 1.0, 0.4576], ["Si", 0.3333, 0.3333, 0.4576], ["Si", 0.5, 0.6667, 0.4576], ["Si", 0.5, 0.1667, 0.4576], ["Si", 0.6667, 0.5, 0.4576], ["Si", 0.8333, 0.8333, 0.4576], ["Si", 0.6667, 1.0, 0.4576], ["Si", 0.8333, 0.3333, 0.4576], ["Si", 0.0, 0.6667, 0.4576], ["Si", 0.0, 0.1667, 0.4576], ["C", 0.1667, 0.6667, 0.4447], ["C", 0.3333, 0.0, 0.4447], ["C", 0.1667, 0.1667, 0.4447], ["C", 0.3333, 0.5, 0.4447], ["C", 0.5, 0.8333, 0.4447], ["C", 0.5, 0.3333, 0.4447], ["C", 0.6667, 0.6667, 0.4447], ["C", 0.8333, 0.0, 0.4447], ["C", 0.6667, 0.1667, 0.4447], ["C", 0.8333, 0.5, 0.4447], ["C", 0.0, 0.8333, 0.4447], ["C", 0.0, 0.3333, 0.4447], ["Si", 0.1667, 0.6667, 0.406], ["Si", 0.3333, 0.0, 0.406], ["Si", 0.1667, 0.1667, 0.406], ["Si", 0.3333, 0.5, 0.406], ["Si", 0.5, 0.8333, 0.406], ["Si", 0.5, 0.3333, 0.406], ["Si", 0.6667, 0.6667, 0.406], ["Si", 0.8333, 0.0, 0.406], ["Si", 0.6667, 0.1667, 0.406], ["Si", 0.8333, 0.5, 0.406], ["Si", 0.0, 0.8333, 0.406], ["Si", 0.0, 0.3333, 0.406], ["C", 1.0, 0.5, 0.3933], ["C", 0.1667, 0.8333, 0.3933], ["C", 0.0, 0.0, 0.3933], ["C", 0.1667, 0.3333, 0.3933], ["C", 0.3333, 0.6667, 0.3933], ["C", 0.3333, 0.1667, 0.3933], ["C", 0.5, 0.5, 0.3933], ["C", 0.6667, 0.8333, 0.3933], ["C", 0.5, 1.0, 0.3933], ["C", 0.6667, 0.3333, 0.3933], ["C", 0.8333, 0.6667, 0.3933], ["C", 0.8333, 0.1667, 0.3933], ["Si", 1.0, 0.5, 0.3546], ["Si", 0.1667, 0.8333, 0.3546], ["Si", 0.0, 0.0, 0.3546], ["Si", 0.1667, 0.3333, 0.3546], ["Si", 0.3333, 0.6667, 0.3546], ["Si", 0.3333, 0.1667, 0.3546], ["Si", 0.5, 0.5, 0.3546], ["Si", 0.6667, 0.8333, 0.3546], ["Si", 0.5, 1.0, 0.3546], ["Si", 0.6667, 0.3333, 0.3546], ["Si", 0.8333, 0.6667, 0.3546], ["Si", 0.8333, 0.1667, 0.3546], ["C", 0.1667, 0.6667, 0.3417], ["C", 0.3333, 0.0, 0.3417], ["C", 0.1667, 0.1667, 0.3417], ["C", 0.3333, 0.5, 0.3417], ["C", 0.5, 0.8333, 0.3417], ["C", 0.5, 0.3333, 0.3417], ["C", 0.6667, 0.6667, 0.3417], ["C", 0.8333, 0.0, 0.3417], ["C", 0.6667, 0.1667, 0.3417], ["C", 0.8333, 0.5, 0.3417], ["C", 0.0, 0.8333, 0.3417], ["C", 0.0, 0.3333, 0.3417], ["H", 0.1667, 0.6667, 0.3198], ["H", 0.3333, 0.0, 0.3198], ["H", 0.1667, 0.1667, 0.3198], ["H", 0.3333, 0.5, 0.3198], ["H", 0.5, 0.8333, 0.3198], ["H", 0.5, 0.3333, 0.3198], ["H", 0.6667, 0.6667, 0.3198], ["H", 0.8333, 0.0, 0.3198], ["H", 0.6667, 0.1667, 0.3198], ["H", 0.8333, 0.5, 0.3198], ["H", 0.0, 0.8333, 0.3198], ["H", 0.0, 0.3333, 0.3198], ["Si", 0.9962, 0.4988, 0.9979], ["Si", 0.1679, 0.833, 0.999], ["Si", 0.9897, 0.9892, 0.9995], ["Si", 0.1653, 0.3415, 0.9971], ["Si", 0.3328, 0.6647, 0.0078], ["Si", 0.3333, 0.1637, 0.9982], ["Si", 0.5007, 0.494, 0.9977], ["Si", 0.661, 0.8275, 0.9992], ["Si", 0.4986, 0.9975, 0.9988], ["Si", 0.6639, 0.3285, 0.9986], ["Si", 0.8309, 0.6627, 0.0088], ["Si", 0.8324, 0.1643, 0.9981], ["C", 0.1642, 0.6642, 0.0124], ["C", 0.3322, 0.9979, 0.0124], ["C", 0.1622, 0.1641, 0.0102], ["C", 0.3365, 0.4989, 0.0127], ["C", 0.499, 0.8323, 0.0137], ["C", 0.4984, 0.33, 0.0122], ["C", 0.6636, 0.6628, 0.0128], ["C", 0.8279, 0.9955, 0.0124], ["C", 0.6659, 0.1638, 0.012], ["C", 0.8307, 0.4958, 0.0132], ["C", 0.0002, 0.8297, 0.0136], ["C", 0.997, 0.3337, 0.0118], ["Si", 0.1659, 0.666, 0.0518], ["Si", 0.3336, 0.0003, 0.0508], ["Si", 0.1652, 0.1665, 0.0498], ["Si", 0.3338, 0.4986, 0.0517], ["Si", 0.5006, 0.8344, 0.0522], ["Si", 0.4993, 0.3321, 0.0506], ["Si", 0.6654, 0.6658, 0.0521], ["Si", 0.8324, 1.0, 0.0508], ["Si", 0.6661, 0.1662, 0.0506], ["Si", 0.8324, 0.4977, 0.0521], ["Si", 0.0011, 0.834, 0.0523], ["Si", 0.9991, 0.3329, 0.0504], ["C", 0.1667, 0.5, 0.0643], ["C", 0.3333, 0.8333, 0.0643], ["C", 0.1667, 1.0, 0.0643], ["C", 0.3333, 0.3333, 0.0643], ["C", 0.5, 0.6667, 0.0643], ["C", 0.5, 0.1667, 0.0643], ["C", 0.6667, 0.5, 0.0643], ["C", 0.8333, 0.8333, 0.0643], ["C", 0.6667, 1.0, 0.0643], ["C", 0.8333, 0.3333, 0.0643], ["C", 0.0, 0.6667, 0.0643], ["C", 0.0, 0.1667, 0.0643], ["Si", 0.1667, 0.5, 0.103], ["Si", 0.3333, 0.8333, 0.103], ["Si", 0.1667, 1.0, 0.103], ["Si", 0.3333, 0.3333, 0.103], ["Si", 0.5, 0.6667, 0.103], ["Si", 0.5, 0.1667, 0.103], ["Si", 0.6667, 0.5, 0.103], ["Si", 0.8333, 0.8333, 0.103], ["Si", 0.6667, 1.0, 0.103], ["Si", 0.8333, 0.3333, 0.103], ["Si", 0.0, 0.6667, 0.103], ["Si", 0.0, 0.1667, 0.103], ["C", 0.1667, 0.6667, 0.1159], ["C", 0.3333, 0.0, 0.1159], ["C", 0.1667, 0.1667, 0.1159], ["C", 0.3333, 0.5, 0.1159], ["C", 0.5, 0.8333, 0.1159], ["C", 0.5, 0.3333, 0.1159], ["C", 0.6667, 0.6667, 0.1159], ["C", 0.8333, 0.0, 0.1159], ["C", 0.6667, 0.1667, 0.1159], ["C", 0.8333, 0.5, 0.1159], ["C", 0.0, 0.8333, 0.1159], ["C", 0.0, 0.3333, 0.1159], ["Si", 0.1667, 0.6667, 0.1545], ["Si", 0.3333, 0.0, 0.1545], ["Si", 0.1667, 0.1667, 0.1545], ["Si", 0.3333, 0.5, 0.1545], ["Si", 0.5, 0.8333, 0.1545], ["Si", 0.5, 0.3333, 0.1545], ["Si", 0.6667, 0.6667, 0.1545], ["Si", 0.8333, 0.0, 0.1545], ["Si", 0.6667, 0.1667, 0.1545], ["Si", 0.8333, 0.5, 0.1545], ["Si", 0.0, 0.8333, 0.1545], ["Si", 0.0, 0.3333, 0.1545], ["C", 1.0, 0.5, 0.1673], ["C", 0.1667, 0.8333, 0.1673], ["C", 0.0, 0.0, 0.1673], ["C", 0.1667, 0.3333, 0.1673], ["C", 0.3333, 0.6667, 0.1673], ["C", 0.3333, 0.1667, 0.1673], ["C", 0.5, 0.5, 0.1673], ["C", 0.6667, 0.8333, 0.1673], ["C", 0.5, 1.0, 0.1673], ["C", 0.6667, 0.3333, 0.1673], ["C", 0.8333, 0.6667, 0.1673], ["C", 0.8333, 0.1667, 0.1673], ["Si", 1.0, 0.5, 0.206], ["Si", 0.1667, 0.8333, 0.206], ["Si", 0.0, 0.0, 0.206], ["Si", 0.1667, 0.3333, 0.206], ["Si", 0.3333, 0.6667, 0.206], ["Si", 0.3333, 0.1667, 0.206], ["Si", 0.5, 0.5, 0.206], ["Si", 0.6667, 0.8333, 0.206], ["Si", 0.5, 1.0, 0.206], ["Si", 0.6667, 0.3333, 0.206], ["Si", 0.8333, 0.6667, 0.206], ["Si", 0.8333, 0.1667, 0.206], ["C", 0.1667, 0.6667, 0.2189], ["C", 0.3333, 0.0, 0.2189], ["C", 0.1667, 0.1667, 0.2189], ["C", 0.3333, 0.5, 0.2189], ["C", 0.5, 0.8333, 0.2189], ["C", 0.5, 0.3333, 0.2189], ["C", 0.6667, 0.6667, 0.2189], ["C", 0.8333, 0.0, 0.2189], ["C", 0.6667, 0.1667, 0.2189], ["C", 0.8333, 0.5, 0.2189], ["C", 0.0, 0.8333, 0.2189], ["C", 0.0, 0.3333, 0.2189], ["H", 0.1667, 0.6667, 0.2408], ["H", 0.3333, 0.0, 0.2408], ["H", 0.1667, 0.1667, 0.2408], ["H", 0.3333, 0.5, 0.2408], ["H", 0.5, 0.8333, 0.2408], ["H", 0.5, 0.3333, 0.2408], ["H", 0.6667, 0.6667, 0.2408], ["H", 0.8333, 0.0, 0.2408], ["H", 0.6667, 0.1667, 0.2408], ["H", 0.8333, 0.5, 0.2408], ["H", 0.0, 0.8333, 0.2408], ["H", 0.0, 0.3333, 0.2408], ["N", 0.509, 0.492, 0.8336], ["N", 0.2893, 0.8227, 0.844], ["La", 0.6516, 0.3356, 0.7427], ["O", 0.8376, 0.1596, 0.9648], ["La", 0.5213, 0.9667, 0.8678], ["O", 0.9263, 0.0254, 0.6551], ["La", 0.6873, 0.9598, 0.9311], ["N", 0.5766, 0.4833, 0.764], ["N", 0.447, 0.8192, 0.9115], ["O", 0.4126, 0.2484, 0.7091], ["O", 0.8464, 0.7931, 0.79], ["O", 0.2222, 0.1676, 0.7728], ["La", 0.2993, 0.5878, 0.6828], ["N", 0.1618, 0.856, 0.5985], ["N", 0.1785, 0.3741, 0.9635], ["La", 0.6682, 0.7236, 0.7543], ["N", 0.2527, 0.3566, 0.6565], ["La", 0.3149, 0.7194, 0.7538], ["O", 0.8143, 0.6364, 0.5958], ["La", 0.3328, 0.3756, 0.7443], ["N", 0.4761, 0.7439, 0.6533], ["O", 0.8645, 0.0926, 0.7821], ["La", 0.9096, 0.7068, 0.9396], ["O", 0.3424, 0.6404, 0.5938], ["O", 0.764, 0.3474, 0.785], ["O", 0.133, 0.6868, 0.7825], ["O", 0.4415, 0.6162, 0.7219], ["O", 0.8279, 0.1828, 0.5946], ["N", 0.339, 0.338, 0.5819], ["La", 0.9954, 0.693, 0.6967], ["O", 0.9825, 0.5171, 0.9655], ["O", 0.1268, 0.477, 0.9055], ["O", 0.5983, 0.803, 0.8537], ["La", 0.0317, 0.9571, 0.8837], ["La", 0.1898, 0.3335, 0.8787], ["La", 0.7285, 0.8485, 0.6823], ["O", 0.0743, 0.224, 0.7201], ["O", 0.5298, 0.8139, 0.7809], ["O", 0.4257, 0.4704, 0.9054], ["La", 0.6757, 0.0293, 0.6289], ["La", 0.6457, 0.6414, 0.8772], ["O", 0.9848, 0.1492, 0.9049], ["La", 0.869, 0.2568, 0.6922], ["La", 0.2701, 0.289, 0.8147], ["O", 0.25, 0.486, 0.7784], ["La", 0.1617, 0.1432, 0.682], ["O", 0.543, 0.0806, 0.7416], ["O", 0.9621, 0.5826, 0.8302], ["N", 0.8628, 0.8361, 0.7188], ["O", 0.8697, 0.7779, 0.8514], ["La", 0.1024, 0.821, 0.8159], ["O", 0.5061, 0.4956, 0.9647], ["La", 0.1251, 0.161, 0.943], ["O", 0.3405, 0.1607, 0.965], ["La", 0.7171, 0.5349, 0.8095], ["O", 0.2722, 0.1257, 0.9087], ["La", 0.0712, 0.2809, 0.6206], ["La", 0.9518, 0.8659, 0.6217], ["O", 0.7691, 0.4996, 0.9143], ["N", 0.0455, 0.073, 0.5952], ["La", 0.2418, 0.7437, 0.6255], ["O", 0.1561, 0.8256, 0.9662], ["La", 0.3303, 0.9474, 0.9307], ["O", 0.968, 0.9524, 0.9671], ["O", 0.6374, 0.1563, 0.913], ["La", 0.8362, 0.462, 0.6294], ["N", 0.2373, 0.7555, 0.7094], ["O", 0.6911, 0.0766, 0.8321], ["O", 0.7377, 0.6647, 0.6548], ["O", 0.6779, 0.3383, 0.9659], ["N", 0.5826, 0.305, 0.6387], ["La", 0.8367, 0.9575, 0.8263], ["N", 0.0938, 0.1003, 0.841], ["La", 0.1156, 0.6309, 0.872], ["La", 0.5784, 0.4196, 0.6771], ["O", 0.0887, 0.7893, 0.9074], ["O", 0.0228, 0.4999, 0.5966], ["O", 0.8093, 0.8146, 0.9107], ["O", 0.8852, 0.2805, 0.6469], ["La", 0.4061, 0.6572, 0.8227], ["N", 0.6869, 0.8438, 0.5998], ["O", 0.6625, 0.0451, 0.682], ["N", 0.7948, 0.4316, 0.7], ["La", 0.0213, 0.4445, 0.8018], ["N", 0.2555, 0.9984, 0.659], ["N", 0.1779, 0.4644, 0.8406], ["O", 0.0485, 0.6174, 0.655], ["La", 0.9951, 0.0332, 0.7538], ["La", 0.3586, 0.1312, 0.6203], ["La", 0.529, 0.331, 0.9294], ["O", 0.6335, 0.8016, 0.967], ["La", 0.5342, 0.6214, 0.621], ["O", 0.4935, 0.0096, 0.5967], ["La", 0.8792, 0.3429, 0.93], ["La", 0.4225, 0.0041, 0.6971], ["O", 0.4966, 0.9794, 0.9663], ["La", 0.3569, 0.5859, 0.936], ["La", 0.6436, 0.0771, 0.7871]]}, "definitions": "The barrier for holes is the channel's valence edge less the insulator's, and that for electrons is the insulator's conduction edge less the channel's. By our own rule, the glass's valence edge passes over one filled level for every 20 anions, which in oxides usually puts it 0.2 to 0.7 eV under the highest, and with nitrogen can put it further. Its conduction edge passes over up to as many empty levels that are spread over fewer than ten atoms.", "run_times": ["r²SCAN and HSE06 on the channel's crystal (8 atoms): 8 s on 16 vCPUs (Intel Xeon).", "melt, quench and vibrations of the glass with PET-MAD, 6 runs (92 atoms): 809 to 1,671 s each on 4 vCPUs (AMD EPYC, Intel Xeon).", "r²SCAN relaxation of the glass in the DFT code, 6 runs (92 atoms): 412 to 1,314 s each on 16 vCPUs (AMD EPYC).", "levels of the glass in the DFT code, once with HSE06 and twice with dielectric-dependent PBE0, 6 runs (92 atoms): 327 to 481 s each on 16 vCPUs (AMD EPYC).", "melt and quench of the insulator on the channel with PET-MAD, 10 runs (266 atoms): 632 to 1,019 s each on 16 vCPUs (AMD EPYC, Intel Xeon).", "r²SCAN relaxation of the stack in the DFT code, 10 runs (362 atoms): 294 to 663 s each on 16 vCPUs (AMD EPYC, Intel Xeon)."]}